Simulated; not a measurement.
{"material": "PdSn₄ on ZnO(10-10)", "family": "contacts to zinc oxide and gallium oxide", "design": {"semiconductor": "ZnO", "face": "(10-10)", "contact": "PdSn4"}, "name": "PdSn₄ on ZnO(10-10)", "semiconductor": "ZnO", "semiconductor_face": "(10-10)", "contact": "PdSn4", "contact_structure": "relaxed from COD 1536196", "contact_space_group": "Ccce", "spin": "none, so any magnetic order is left out", "terminating_element": null, "segregated_element": null, "method": "Periodic cells of alternating semiconductor and contact, each with two interfaces and its own orientation of the contact, which takes the strain. The learned potential PET-MAD chose each cell's endings and arrangement. Our DFT code then relaxed all but the semiconductor's middle in r²SCAN (PAW, 480 eV). A barrier joins r²SCAN's Fermi level to the bulk's HSE06 band edges through the electrostatic potential in that middle, with spin–orbit coupling in the valence edge. It and the interface energy are means of the cell's two interfaces. The interface energy is against the bulk semiconductor and the strained contact, whose strain energy is the learned potential's, at the chemical potentials given, and against the pure element for any added atoms. A relaxation has settled once its forces are under 0.12 eV/Å and the next step promises under 0.03 eV, or once they are under 0.35 eV/Å and two steps have gained under 0.03 eV.", "check_against_measurements": {"summary": "This method failed its comparison with measurements on such contacts. Against published electron barriers of 28 contacts on ZnO and β-Ga₂O₃, it was 0.57 eV off (root mean square), and 0.28 eV too low on average. The difference between two contacts was 0.75 eV off, which is worse than the 0.25 eV of predicting none, as it makes barriers vary with the metal far more than measured ones do. Compounds and interface energies are unchecked. That comparison came before the search was made to favour stoichiometric faces, and a rerun of most of its cases was still worse than predicting none. The calculated gaps of ZnO and β-Ga₂O₃ are only 2.50 and 4.19 eV, against a measured 3.35 (as quoted in Allen's thesis, University of Canterbury, 2008) and 4.88 (as quoted by Mock et al., Physical Review B 96, 245205, 2017), so hole barriers are probably too low. So these values are this method's, and aren't known to be a real contact's.", "properties": {}}, "notes": ["with one cell, the barrier is that of the arrangement found, and another search could give a different one", "every interface is clean and at 0 K; the search lets the outer 3 to 4 Å of each crystal mix, which for a reactive metal can take up most or all of the contact, as that may be only 11 Å thick", "the search is short and can miss the lowest arrangement, and the barriers have no image lowering or band bending", "the k-mesh is shifted to leave out the zone's centre, so states at a band's very edge aren't sampled; a negative barrier means that the Fermi level lies in the band, and its size is rough", "VASP supplied the band edges' small steps from the k-mesh to the true extrema, and the spin–orbit shift"], "caution": "Some of these results are doubtful; see the notes after them.", "electron_barrier_eV": -0.14, "hole_barrier_eV": 2.64, "hse06_band_gap_eV": 2.5, "interface_energy_J_per_m2": 0.06, "values_are": "means over the cells", "cells_without_a_result": 0, "barrier_standard_error_eV": 0.27, "barrier_standard_error_is": "from the 0.27 eV by which such a contact's cells usually scatter", "chemical_potentials_against_the_elements_eV": {"Zn": -1.64, "O": -1.64, "Pd": -0.63, "Sn": -0.16}, "cells": [{"contact_face": "(130)", "contact_strains_percent": [-0.4, -6.7], "area_angstrom2": 67.7, "formula": "O65Pd8Sn33Zn59", "electron_barrier_eV": -0.14, "hole_barrier_eV": 2.64, "interface_energy_J_per_m2": 0.06, "k_mesh": [4, 2, 1], "largest_force_eV_per_angstrom": 0.09, "relaxation_settled": true, "thickest_mixed_layer_angstrom": 1.0, "contact_atoms": 41, "contact_atoms_over_3.6_angstrom_from_the_semiconductors": 27, "structure_from_the_learned_potential": {"lattice_angstrom": [[3.239, 5.226, 0.0], [-9.716, 5.226, 0.0], [3.051, -4.619, 36.71]], "species": ["Sn", "Pd", "Sn", "Sn", "Sn", "Pd", "Sn", "Sn", "Sn", "Zn", "O", "O", "O", "O", "O", "O", "O", "O", "Zn", "Zn", "Zn", "Zn", "Zn", "Zn", "Zn", "Zn", "O", "O", "O", "O", "O", "O", "O", "O", "Zn", "Zn", "Zn", "Zn", "Zn", "O", "Zn", "O", "Zn", "O", "Zn", "O", "Zn", "O", "Zn", "O", "Zn", "O", "Zn", "O", "Zn", "O", "Zn", "O", "Zn", "O", "Zn", "O", "Zn", "O", "Zn", "O", "Zn", "O", "Zn", "O", "Zn", "O", "Zn", "O", "Zn", "O", "Zn", "O", "Zn", "O", "Zn", "O", "Zn", "O", "Zn", "O", "Zn", "O", "Zn", "O", "Zn", "O", "Zn", "O", "Zn", "O", "Zn", "O", "Zn", "O", "Zn", "O", "Zn", "Zn", "Zn", "Zn", "O", "O", "O", "O", "O", "O", "Zn", "Zn", "O", "Zn", "O", "Zn", "Zn", "Zn", "O", "O", "Zn", "Zn", "O", "O", "O", "O", "O", "Zn", "Zn", "O", "Sn", "Sn", "O", "Sn", "Pd", "Sn", "Sn", "Sn", "Sn", "Pd", "Sn", "Sn", "Sn", "Sn", "Pd", "Sn", "Sn", "Sn", "Sn", "Pd", "Sn", "Sn", "Sn", "Sn", "Pd", "Sn", "Sn", "Sn", "Sn", "Pd", "Sn", "Sn", "Sn"], "cartesian_positions_angstrom": [[-6.169, 7.373, -14.005], [-4.338, 5.202, -13.749], [-1.513, 4.937, -13.6], [-3.477, 2.642, -13.127], [-8.635, 6.133, -12.779], [-4.85, 8.809, -12.292], [-4.923, 5.243, -10.841], [1.701, 5.293, -10.758], [-1.578, 5.265, -10.629], [-8.124, 5.215, -10.208], [-4.868, 3.317, -10.165], [1.622, 3.373, -10.098], [-4.87, 8.47, -10.117], [-1.608, 3.338, -10.059], [-3.261, 5.822, -9.451], [-6.424, 5.829, -9.421], [0.008, 5.868, -9.368], [-0.049, 0.64, -9.322], [-6.511, 7.842, -9.305], [-3.231, 7.862, -9.31], [0.031, 2.648, -9.288], [-3.252, 2.673, -9.299], [-6.455, 5.191, -7.468], [-3.247, 5.193, -7.47], [0.005, 5.186, -7.438], [-6.502, 10.404, -7.426], [-3.236, 8.443, -7.448], [-6.478, 8.434, -7.433], [-3.248, 3.229, -7.427], [0.004, 3.225, -7.411], [-8.087, 5.823, -6.576], [-1.631, 5.84, -6.577], [-4.851, 5.844, -6.568], [1.607, 5.848, -6.539], [-1.623, 2.601, -6.506], [-4.855, 7.827, -6.51], [-1.623, 7.819, -6.503], [-8.094, 7.805, -6.502], [-1.62, 5.233, -4.663], [-1.62, 3.257, -4.664], [1.618, 5.225, -4.647], [1.621, 3.247, -4.665], [-4.858, 5.233, -4.66], [-4.859, 3.254, -4.667], [-8.096, 5.231, -4.662], [-4.857, 8.478, -4.669], [-3.239, 2.62, -3.74], [0.0, 5.866, -3.74], [0.0, 2.62, -3.74], [0.0, 0.64, -3.74], [-3.239, 7.846, -3.74], [-3.239, 5.866, -3.74], [-6.478, 7.846, -3.74], [-6.478, 5.866, -3.74], [0.0, 5.233, -1.87], [0.0, 3.253, -1.87], [0.0, 0.008, -1.87], [-6.478, 8.479, -1.87], [-3.239, 5.233, -1.87], [-3.239, 3.253, -1.87], [-6.478, 5.233, -1.87], [-3.239, 8.479, -1.87], [-1.619, 2.62, -0.935], [1.619, 5.866, -0.935], [1.619, 2.62, -0.935], [-8.097, 5.866, -0.935], [-4.858, 2.62, -0.935], [-1.619, 5.866, -0.935], [-4.858, 7.846, -0.935], [-4.858, 5.866, -0.935], [1.619, 5.233, 0.935], [1.619, 3.253, 0.935], [-8.097, 5.233, 0.935], [-4.858, 8.479, 0.935], [-1.619, 5.233, 0.935], [-1.619, 3.253, 0.935], [-4.858, 5.233, 0.935], [-4.858, 3.253, 0.935], [0.0, 2.62, 1.87], [0.0, 0.64, 1.87], [-6.478, 7.846, 1.87], [-6.478, 5.866, 1.87], [-3.239, 2.62, 1.87], [0.0, 5.866, 1.87], [-3.239, 7.846, 1.87], [-3.239, 5.866, 1.87], [0.0, 0.008, 3.74], [-6.478, 8.479, 3.74], [-6.478, 5.233, 3.74], [-3.239, 8.479, 3.74], [0.0, 5.233, 3.74], [0.0, 3.253, 3.74], [-3.239, 5.233, 3.74], [-3.239, 3.253, 3.74], [1.618, 2.636, 4.668], [-8.098, 5.885, 4.65], [-4.856, 7.826, 4.627], [-4.855, 5.85, 4.679], [-1.621, 2.618, 4.663], [1.614, 5.861, 4.686], [-4.856, 2.618, 4.662], [-1.62, 5.86, 4.682], [-8.105, 5.219, 6.484], [-1.625, 5.211, 6.526], [-4.846, 5.194, 6.525], [1.588, 5.243, 6.545], [-4.831, 8.471, 6.494], [-1.629, 3.227, 6.566], [-4.841, 3.216, 6.562], [1.623, 3.258, 6.574], [0.004, 0.651, 7.421], [-6.486, 5.856, 7.407], [-6.43, 7.822, 7.389], [-3.248, 7.788, 7.421], [-3.232, 5.809, 7.492], [-0.005, 2.621, 7.461], [-0.036, 5.832, 7.519], [-3.234, 2.591, 7.501], [3.214, 5.252, 9.264], [-6.489, 5.188, 9.233], [-3.303, 8.436, 9.285], [-6.317, 8.501, 9.273], [-3.246, 5.25, 9.372], [-0.074, 5.277, 9.405], [-3.218, 3.221, 9.43], [0.006, 3.245, 9.415], [-8.126, 5.864, 10.175], [1.609, 5.89, 10.127], [-4.912, 5.905, 10.126], [-8.001, 7.893, 10.141], [-4.943, 2.728, 10.326], [-1.67, 5.904, 10.424], [-1.587, 2.591, 10.747], [-4.94, 7.815, 10.732], [-6.848, 7.602, 11.746], [-7.617, 5.697, 12.25], [-3.193, 8.501, 12.562], [-2.201, 6.0, 12.611], [-3.69, 3.476, 12.929], [1.881, 4.103, 13.577], [-0.21, 1.762, 13.94], [-7.202, 6.969, 14.741], [-5.592, 4.827, 14.759], [-4.645, 7.812, 14.756], [-0.741, 4.953, 15.162], [-3.068, 2.702, 15.706], [-1.483, 0.53, 16.145], [-8.492, 5.22, 16.304], [-7.581, 8.407, 16.907], [-2.713, 6.988, 16.852], [-4.944, 4.656, 17.636], [-2.179, 4.418, 17.684], [-0.531, 2.236, 18.083], [0.352, 5.26, 18.49], [-5.525, 7.412, 18.77], [-7.898, 5.222, 19.289], [-6.222, 3.017, 19.432], [-3.426, 2.814, 19.707], [-2.419, 5.691, 20.188], [2.342, 4.405, 20.564], [-0.018, 2.178, 21.105], [-6.922, 7.011, 21.127], [-5.394, 4.658, 21.567], [-4.306, 7.66, 21.947], [-0.504, 4.87, 22.28]]}, "structure_relaxed_in_r2scan": {"lattice_angstrom": [[3.239, 5.226, 0.0], [-9.716, 5.226, 0.0], [3.076, -4.544, 36.611]], "species": ["Sn", "Pd", "Sn", "Sn", "Sn", "Pd", "Sn", "Sn", "Sn", "Zn", "O", "O", "O", "O", "O", "O", "O", "O", "Zn", "Zn", "Zn", "Zn", "Zn", "Zn", "Zn", "Zn", "O", "O", "O", "O", "O", "O", "O", "O", "Zn", "Zn", "Zn", "Zn", "Zn", "O", "Zn", "O", "Zn", "O", "Zn", "O", "Zn", "O", "Zn", "O", "Zn", "O", "Zn", "O", "Zn", "O", "Zn", "O", "Zn", "O", "Zn", "O", "Zn", "O", "Zn", "O", "Zn", "O", "Zn", "O", "Zn", "O", "Zn", "O", "Zn", "O", "Zn", "O", "Zn", "O", "Zn", "O", "Zn", "O", "Zn", "O", "Zn", "O", "Zn", "O", "Zn", "O", "Zn", "O", "Zn", "O", "Zn", "O", "Zn", "O", "Zn", "O", "Zn", "Zn", "Zn", "Zn", "O", "O", "O", "O", "O", "O", "Zn", "Zn", "O", "Zn", "O", "Zn", "Zn", "Zn", "O", "O", "Zn", "Zn", "O", "O", "O", "O", "O", "Zn", "Zn", "O", "Sn", "Sn", "O", "Sn", "Pd", "Sn", "Sn", "Sn", "Sn", "Pd", "Sn", "Sn", "Sn", "Sn", "Pd", "Sn", "Sn", "Sn", "Sn", "Pd", "Sn", "Sn", "Sn", "Sn", "Pd", "Sn", "Sn", "Sn", "Sn", "Pd", "Sn", "Sn", "Sn"], "cartesian_positions_angstrom": [[-6.095, 7.329, -13.954], [-4.416, 5.082, -13.742], [-1.57, 4.783, -13.661], [-3.528, 2.537, -13.133], [-8.581, 6.299, -12.791], [-4.873, 8.951, -12.307], [-4.906, 5.261, -10.819], [1.703, 5.307, -10.764], [-1.58, 5.352, -10.646], [-8.118, 5.278, -10.239], [-4.868, 3.368, -10.086], [1.628, 3.402, -10.067], [-4.875, 8.532, -10.119], [-1.607, 3.426, -10.045], [-3.257, 5.86, -9.428], [-6.415, 5.862, -9.42], [0.029, 5.905, -9.371], [-0.053, 0.681, -9.335], [-6.493, 7.871, -9.313], [-3.252, 7.89, -9.315], [0.016, 2.687, -9.3], [-3.23, 2.705, -9.298], [-6.45, 5.206, -7.492], [-3.242, 5.212, -7.492], [0.008, 5.209, -7.471], [-6.502, 10.425, -7.458], [-3.241, 8.464, -7.431], [-6.476, 8.457, -7.422], [-3.241, 3.248, -7.408], [0.004, 3.246, -7.403], [-8.086, 5.838, -6.581], [-1.624, 5.852, -6.57], [-4.85, 5.855, -6.561], [1.612, 5.859, -6.539], [-1.618, 2.613, -6.508], [-4.857, 7.838, -6.514], [-1.623, 7.832, -6.515], [-8.094, 7.82, -6.514], [-1.62, 5.236, -4.678], [-1.62, 3.26, -4.652], [1.618, 5.226, -4.663], [1.62, 3.248, -4.658], [-4.857, 5.233, -4.673], [-4.86, 3.255, -4.659], [-8.095, 5.235, -4.681], [-4.858, 8.483, -4.658], [-3.239, 2.62, -3.74], [0.0, 5.866, -3.74], [0.0, 2.62, -3.74], [0.0, 0.64, -3.74], [-3.239, 7.846, -3.74], [-3.239, 5.866, -3.74], [-6.478, 7.846, -3.74], [-6.478, 5.866, -3.74], [0.0, 5.233, -1.87], [0.0, 3.253, -1.87], [0.0, 0.008, -1.87], [-6.478, 8.479, -1.87], [-3.239, 5.233, -1.87], [-3.239, 3.253, -1.87], [-6.478, 5.233, -1.87], [-3.239, 8.479, -1.87], [-1.619, 2.62, -0.935], [1.619, 5.866, -0.935], [1.619, 2.62, -0.935], [-8.097, 5.866, -0.935], [-4.858, 2.62, -0.935], [-1.619, 5.866, -0.935], [-4.858, 7.846, -0.935], [-4.858, 5.866, -0.935], [1.619, 5.233, 0.935], [1.619, 3.253, 0.935], [-8.097, 5.233, 0.935], [-4.858, 8.479, 0.935], [-1.619, 5.233, 0.935], [-1.619, 3.253, 0.935], [-4.858, 5.233, 0.935], [-4.858, 3.253, 0.935], [0.0, 2.62, 1.87], [0.0, 0.64, 1.87], [-6.478, 7.846, 1.87], [-6.478, 5.866, 1.87], [-3.239, 2.62, 1.87], [0.0, 5.866, 1.87], [-3.239, 7.846, 1.87], [-3.239, 5.866, 1.87], [0.0, 0.008, 3.74], [-6.478, 8.479, 3.74], [-6.478, 5.233, 3.74], [-3.239, 8.479, 3.74], [0.0, 5.233, 3.74], [0.0, 3.253, 3.74], [-3.239, 5.233, 3.74], [-3.239, 3.253, 3.74], [1.618, 2.636, 4.683], [-8.098, 5.885, 4.644], [-4.856, 7.821, 4.636], [-4.855, 5.846, 4.678], [-1.621, 2.616, 4.678], [1.612, 5.86, 4.686], [-4.854, 2.618, 4.676], [-1.619, 5.86, 4.677], [-8.105, 5.217, 6.492], [-1.618, 5.211, 6.535], [-4.842, 5.194, 6.544], [1.585, 5.251, 6.566], [-4.826, 8.468, 6.491], [-1.627, 3.227, 6.569], [-4.831, 3.216, 6.563], [1.627, 3.264, 6.572], [0.008, 0.659, 7.415], [-6.488, 5.855, 7.404], [-6.426, 7.818, 7.401], [-3.24, 7.787, 7.439], [-3.223, 5.809, 7.492], [0.0, 2.628, 7.482], [-0.042, 5.839, 7.534], [-3.23, 2.598, 7.539], [3.214, 5.26, 9.275], [-6.495, 5.187, 9.254], [-3.273, 8.441, 9.283], [-6.315, 8.512, 9.261], [-3.219, 5.256, 9.396], [-0.097, 5.3, 9.452], [-3.192, 3.229, 9.448], [0.021, 3.266, 9.414], [-8.126, 5.875, 10.177], [1.607, 5.919, 10.102], [-4.903, 5.926, 10.077], [-7.992, 7.9, 10.146], [-4.93, 2.75, 10.384], [-1.683, 5.927, 10.482], [-1.55, 2.601, 10.759], [-4.926, 7.825, 10.712], [-6.826, 7.603, 11.72], [-7.655, 5.746, 12.289], [-3.219, 8.552, 12.562], [-2.313, 6.034, 12.724], [-3.69, 3.485, 12.904], [2.087, 4.161, 13.63], [-0.183, 1.857, 13.953], [-7.199, 7.002, 14.774], [-5.539, 4.902, 14.68], [-4.625, 7.849, 14.764], [-0.709, 4.828, 15.084], [-3.14, 2.655, 15.671], [-1.491, 0.539, 16.095], [-8.519, 5.186, 16.238], [-7.594, 8.411, 16.967], [-2.744, 6.97, 16.863], [-4.94, 4.632, 17.553], [-2.166, 4.386, 17.584], [-0.563, 2.218, 18.086], [0.317, 5.292, 18.409], [-5.509, 7.366, 18.755], [-7.965, 5.199, 19.206], [-6.228, 3.06, 19.396], [-3.411, 2.782, 19.676], [-2.497, 5.72, 20.056], [2.304, 4.415, 20.492], [-0.051, 2.217, 21.072], [-6.967, 7.009, 21.076], [-5.305, 4.787, 21.397], [-4.304, 7.798, 21.9], [-0.55, 4.94, 22.103]]}}], "notes_on_the_results": {"known_limit": "This design's search didn't favour stoichiometric faces.", "notes": ["in cell 1 one or more of the contact's atoms have at least four O neighbours, as in their oxide, which the mixed layer's thickness can miss; the barrier is that of this reacted interface", "in cell 1 the two interfaces together hold much more O than the semiconductor's formula gives, as the search could add and remove atoms; a real contact with less O to draw on could have another barrier", "the chemical potentials given are in the middle of the range that the two crystals allow; the search could add or remove atoms at those, as if from a reservoir, and the interface energy includes what that gained; had the two crystals been their only source, with pure elements left over, the same cells would give about 1.2 J/m², or less if those elements reacted in turn", "at electron barriers under 0.37 eV the Fermi level is inside r²SCAN's own conduction band, whose electrons may hold the barrier up"]}, "run_times": ["structure search with the learned potential PET-MAD (165 atoms): 693 s on 16 vCPUs (AMD EPYC).", "r²SCAN relaxation in our DFT code (165 atoms): 179 s on 16 vCPUs (AMD EPYC).", "r²SCAN single point in our DFT code (165 atoms): 828 s on 16 vCPUs (Intel Xeon)."]}